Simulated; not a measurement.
{"formula": "KNaSmTaO5", "space_group": "P4/nmm", "property": "band gap", "method": {"name": "HSE06, without phonons or spin–orbit coupling, but for the values that name the coupling", "program": "our DFT code"}, "notes": ["Real 4f levels can lie within the gap, and absorb light below it.", "The remaining notes are on the crystal's structure and ground state.", "Sm is calculated as trivalent, with its 4f electrons held in the core, so their moment and levels are left out. Its PAW file is pslibrary's, regenerated with an added f projector that was set by agreement with VASP.", "Sm's empty 4f level may really lie below the conduction band, and narrow the gap.", "The ground state's values with spin–orbit coupling are our DFT code's without it, plus the changes that VASP finds in r²SCAN, since our DFT code can't add it with our PAW files that hold 4f electrons in the core."], "caution": "Some of these results are doubtful; see the notes after them.", "values": {"band_gap_eV": 5.08, "gap_type": "direct", "valence_top_at": "Z", "conduction_bottom_at": "Z", "least_direct_gap_eV": 5.08, "band_gap_with_spin_orbit_eV": 5.08, "least_direct_gap_with_spin_orbit_eV": 5.08}, "structure": {"origin_choice": 2, "cell": {"a": 5.691, "c": 8.226}, "sites": [["K", "2a", 0.75, 0.25, 0], ["Na", "2c", 0.25, 0.25, 0.2411], ["Sm", "2b", 0.75, 0.25, 0.5], ["Ta", "2c", 0.25, 0.25, 0.7407], ["O", "2c", 0.25, 0.25, 0.9649], ["O", "8j", 0.0187, 0.0187, 0.6693]], "relaxed_in": "r²SCAN", "starting_structure": "a calculated one from the Materials Project"}, "ground_state": {"method": "r²SCAN", "program": "our DFT code", "energy_above_hull_meV_per_atom": 0, "band_gap_eV": 4.05, "band_gap_with_spin_orbit_eV": 4.04, "magnetic_order_without_4f_moments": "none"}, "notes_on_the_results": {"notes": ["The valence bands are as high at Γ, to within 0.01 eV.", "Spin–orbit coupling doesn't change the gap in VASP's r²SCAN on this structure, and so is taken not to change HSE06's. That is only an estimate. The least direct gap with it is estimated in the same way. The coupling can't be added in our DFT code, since our PAW files with 4f electrons in the core are only scalar-relativistic."], "on_the_method": {"known_error": "In our tests on 35 oxides of early transition metals to which it gave over 4 eV, HSE06's gap was always wider than the measured one, mostly an edge of absorption, by 1.0 eV on average."}}, "run_times": {"this_property": ["Our DFT code, HSE06 single point (18 atoms, 32 k-points): 36 s on 16 vCPUs (AMD EPYC)."]}}